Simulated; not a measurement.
{"formula": "Cs3Tb2DyS6", "space_group": "C2/m", "property": "point defect", "of": {"defect": "Cs on Tb's site"}, "method": {"name": "HSE06 supercell at one k-point, with the atoms held where r²SCAN+rVV10 left them after a search in PBEsol, and corrected for its size", "program": "VASP 6.6.1, with our DFT code for the band gap and the permittivities, and pydefect 0.10.1 for the correction", "known_error": "This sort of defect wasn't checked systematically, but donors' levels deeper than 0.1 eV were 0.3 eV from measured ones on average, and anion vacancies' 0.5 eV; it binds localised holes less deeply than our study in r²SCAN, by up to 2 eV in the widest gaps."}, "notes": ["Charges from 0 to −2 were calculated, in a supercell of 48 atoms whose images lie 11.7 Å apart. There, at one mean-value k-point, away from Γ, VASP relaxed eight defect structures with PBEsol, and then, with r²SCAN+rVV10, the best at each charge that the defect held. A relaxation stops, often at its first step in the second functional, once it is predicted to gain under 4 meV more in the first or 8 meV in the second, and that gain is counted. One that runs out of steps may have up to 50 meV left. The size correction (after Kumagai and Oba) uses a static permittivity of 8.8 to 13.4 by axis.", "VASP then ran HSE06 on three of the defect's structures and on the perfect cell, with the atoms held. Those are the states that were stable in r²SCAN or might become so, and the hybrid hasn't tested any other charge. The valence-band top is the perfect cell's highest level, moved by r²SCAN's step from its k-point to the true top, and the gap of 3.0 eV is HSE06's by our DFT code. The 4f electrons of Tb and Dy are held in the core, so any band edge, level or trapping that they would bring is left out.", "Only the nearest neighbours are listed, so longer bonds may be left out.", "The remaining notes are on the crystal's structure and ground state.", "Tb and Dy are calculated as trivalent, with their 4f electrons held in the core, so those moments and levels are left out. Their PAW files are pslibrary's, regenerated with an added f projector that was set by agreement with VASP.", "The gap in r²SCAN+rVV10 is usually too narrow, but the 4f levels that are left out, above all Pr's and Tb's, can really lie inside a wide gap, and make the real one narrower still."], "caution": "Some of these results are doubtful; see the notes after them.", "values": {"host_band_gap_eV": 2.99, "stable_charges": [0, -1, -2], "further_charges_may_be_stable": true, "transition_levels": [{"charges": "0/-1", "above_valence_band_eV": null, "below_conduction_band_eV": null}, {"charges": "-1/-2", "above_valence_band_eV": 0.77, "below_conduction_band_eV": 2.22}]}, "structure": {"cell": {"a": 7.043, "b": 12.2, "c": 8.36, "beta": 106.31}, "sites": [["Cs", "2a", 0, 0, 0], ["Cs", "4g", 0, 0.3331, 0], ["Tb", "4h", 0, 0.1666, 0.5], ["Dy", "2d", 0, 0.5, 0.5], ["S", "4i", 0.2291, 0, 0.6835], ["S", "8j", 0.2271, 0.334, 0.6833]], "relaxed_in": "r²SCAN+rVV10", "starting_structure": "a calculated one from the Alexandria database"}, "ground_state": {"method": "r²SCAN+rVV10", "program": "our DFT code", "energy_above_hull_meV_per_atom": 3, "magnetic_order_without_4f_moments": "none"}, "notes_on_the_results": {"notes": ["As the Fermi level rises through the gap, the defect's charge goes from 0 to −1, then −2. (0/−1) isn't settled: at a charge of 0, a further hole may well be held like the one before it, but this method can't show by how much. (−1/−2) lies 0.77 eV above the valence-band top and 2.22 eV below the conduction-band bottom. It isn't known whether the defect can turn positive.", "Counting from the valence-band top, the study from r²SCAN+rVV10's energies, in the same gap, has (0/−1) not settled; (−1/−2) at 1.16 eV. That study's energy at a charge of −1 isn't plain r²SCAN's, whose self-interaction tends to spread a carrier. The trapped hole's energy is taken from its orbital, as calculated in the same structure without that carrier.", "At a charge of −2, it has 6 S at 3.18 to 3.20 Å, where Tb had 6 S at 2.77 Å. At a charge of −1, with one unpaired electron and 56% of the atoms' spin on one S, it has 6 S at 3.08 to 3.22 Å, where Tb had 6 S at 2.77 Å.", "With self-interaction taken out, the study in r²SCAN traps a hole 1.16 eV from the valence-band top, at a charge of −1. Methods can differ by half an eV or more on such a carrier, even on one structure.", "HSE06 often makes so wide a gap too narrow, by a few tenths of an eV or, in the widest, by over 2 eV, so levels may lie further from one edge or both than is given, and one just inside the true gap may be missed."]}, "run_times": {"this_property": ["Our DFT code, r²SCAN single point, 2 runs (12 atoms): 14 s (30 k-points) and 31 s (108 k-points) on 4 vCPUs (Intel Xeon).", "Our DFT code, r²SCAN single point with band energies, 2 runs (12 atoms, 30 k-points): 10 s (bands at 51 k-points) and 17 s (bands at 77 k-points) on 16 vCPUs (Intel Xeon).", "Our DFT code, r²SCAN single point with band energies, 2 runs (12 atoms): 23 s (4×4×4 k-mesh, bands at 4 k-points) and 28 s (30 k-points, bands at 36 k-points) on 4 vCPUs (Intel Xeon).", "Our DFT code, HSE06 single point with band energies (12 atoms, 30 k-points, bands at 3 k-points): 3.1 min on 16 vCPUs (Intel Xeon).", "Our DFT code, r²SCAN DFPT Γ-point phonons, permittivity and Born charges with their ground state (12 atoms, 48 k-points, 4×4×4 k-mesh for the field's response in a reduced basis, 288-point k-mesh for the sum of the electric susceptibility): 9.8 min on 16 vCPUs (Intel Xeon).", "pydefect, finite-size charge corrections, 13 runs: 1 to 3 s each on 4 vCPUs (AMD EPYC), summing to 20 s.", "Its runs, timed or not, include those on the perfect crystal, and the semilocal search for the defect's structures."]}}